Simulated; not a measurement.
{"formula": "HoGa3", "space_group": "Pm-3m", "property": "relaxed structure and formation energy", "method": {"name": "r²SCAN", "program": "our DFT code", "known_error": "On compounds of trivalent lanthanides with 4f in the core in our tests, it missed measured volumes by 1.5% and five formation enthalpies by 0.1 eV per atom on average. Its competing phases and elements may have used one too. Put on one zero, their energies agreed within 0.13 meV per atom in nine of ten, but about one magnetic run in fifty ended in another state."}, "notes": ["A learned potential took the relaxation's first steps, and DFT finished it. No distortion of lower symmetry was looked for, except any that an order of spins or orbitals brings, so the crystal may be unstable against one.", "The hull is built from a list of measured and predicted phases of these elements, in the same method. Most of those were relaxed by a learned potential and then loosely by DFT, which in a few left the potential's cell as it was.", "The states at the Fermi level are averaged over about 0.1 eV.", "A real form can lie above another if it is made at high pressure or temperature. DFT can also misrank two forms, as r²SCAN puts rutile above anatase, and hcp Co above bcc.", "Ho is calculated as trivalent, with its 4f electrons held in the core, so their moment and levels are left out. Its PAW file is pslibrary's, regenerated with an added f projector that was set by agreement with VASP.", "Holding 4f in the core leaves false steps in formation energy from one lanthanide to the next. The energy above the hull mostly cancels these steps. A frozen 4f shell overstates the lanthanides' contraction. In our r²SCAN tests against measured cells, insulators' volumes were typically 2% too large with Pr or Nd and 1 to 2% too small with Dy to Tm, against 0.5% too large with Y, La or Lu."], "caution": "Some of these results are doubtful; see the notes after them.", "structure": {"cell": {"a": 4.216}, "sites": [["Ho", "1a", 0, 0, 0], ["Ga", "3c", 0, 0.5, 0.5]], "relaxed_in": "r²SCAN", "before_relaxation": {"source": "a measured one from the Crystallography Open Database", "space_group": "Pm-3m", "cell": {"a": 4.226}, "sites": [["Ho", "1a", 0, 0, 0], ["Ga", "3c", 0, 0.5, 0.5]]}}, "values": {"formation_energy_eV_per_atom": -0.552, "energy_above_hull_meV_per_atom": 24, "band_gap_eV": 0.0, "states_at_fermi_level_per_eV_per_atom": 0.42, "unenhanced_sommerfeld_coefficient_mJ_per_K2_per_mol_of_atoms": 0.98, "density_g_per_cm3": 8.29, "volume_Å3_per_atom": 18.74, "magnetic_order_without_4f_moments": "none", "dimensions_of_bonding": 3, "is_polar": false, "nearest_neighbours_Å": {"Ho–Ga": 2.98}, "neighbours": {"Ho": "12 Ga at 2.98 Å [cuboctahedron]", "Ga": "4 Ho at 2.98 Å and 8 Ga at 2.98 Å [cuboctahedron]"}, "lowest_mixture_of_other_formulas": [{"formula": "HoGa2", "space_group": "P6/mmm", "share_of_atoms": 0.562, "formation_energy_eV_per_atom": -0.751, "structure_is_from": "the Materials Project"}, {"formula": "HoGa6", "space_group": "P4/nbm", "share_of_atoms": 0.438, "formation_energy_eV_per_atom": -0.336, "structure_is_from": "the Materials Project"}], "energy_above_that_mixture_meV_per_atom": 18}, "measured": ["Measured at an unlisted temperature: a = 4.226 Å (Ukrains'kii Fizichnii Zhurnal (Russian Edition) 9, 908, 1964; COD 1522286). The relaxed volume is 0.7% smaller.", "Measured on Ga3Ho (δ, β-PuAl3 type, P63/mmc): density 8.26 g/cm³ (X-ray diffraction).", "Measured: volume 18.87 Å³/atom (diffraction).", "Measured: volume 18.99 Å³/atom (diffraction)."], "notes_on_the_results": {"notes": ["The formation energy is relative to hcp Ho (taken without spin, though weak 5d moments would lower it by about 20 meV per atom) and α-Ga.", "The crystal lies 24 meV per atom above another structure of this formula, one from the Materials Project in space group P6_3/mmc. That structure has a formation energy of −0.575 eV per atom and 18.8 Å³ per atom, and is listed with 8 atoms in its primitive cell. On its own mesh of k-points, that structure's gap is zero in r²SCAN.", "The relaxed crystal is itself among the listed phases, one from the Materials Project, and the Materials Project or the COD lists a sample in its space group.", "No moments survive from a start with parallel spins."]}, "run_times": {"relaxation_and_ground_state": ["The learned potential PET-OMat, first guess at the structure, which DFT may not use (4 atoms): 7 s on 4 vCPUs (Intel Xeon).", "Our DFT code, r²SCAN single point, 3 runs (4 atoms): from 5 s (108 k-points, spin-polarised) to 7 s (500 k-points, spin-polarised, light settings) on 4 vCPUs (AMD EPYC), summing to 17 s.", "Our DFT code, r²SCAN relaxation, 2 runs (4 atoms): 7 s (500 k-points, 5 steps) and 12 s (2,916 k-points, 4 steps) on 4 vCPUs (AMD EPYC).", "Our DFT code, r²SCAN single point with band energies (4 atoms, 686 k-points, bands at 118 k-points): 7 s on 4 vCPUs (AMD EPYC).", "Together these used 3.3 vCPU-minutes."]}}